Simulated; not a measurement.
{"formula": "MgF2", "space_group": "P4_2/mnm", "property": "the elastic constants, and the bulk, shear and Young's moduli, in a hybrid", "method": {"name": "small strains in a hybrid, starting from the crystal as relaxed in r²SCAN0", "program": "dft", "run_in": "r²SCAN0", "as_run": ["The DFT code strained the relaxed crystal in r²SCAN0. Its stresses are corrected for a coarse k-mesh by runs of r²SCAN."], "in_general": "The crystal is strained slightly along each independent direction, in the hybrid that relaxed it and its own magnetic order. Each cell's atoms are relaxed on a coarse k-mesh, and r²SCAN's change of stress on a fine one corrects for that, except in a magnetic or correlated insulator, or where a strain nearly closes r²SCAN's gap. The moduli are Hill's means at 0 K. The DFT code relaxes the crystal and each strained cell's atoms, and gives the stresses. Our own scripts combine them and fit the constants."}, "notes": ["The DFT code strained the relaxed crystal in r²SCAN0. Its stresses are corrected for a coarse k-mesh by runs of r²SCAN."], "structure": {"cell": {"a": 4.59, "c": 3.026}, "sites": [["Mg", "2a", 0, 0, 0], ["F", "4f", 0.303, 0.303, 0]], "relaxed_in": "r²SCAN0", "starting_structure": "a measured one from the Crystallography Open Database"}, "values": {"bulk_modulus_in_GPa": 110, "shear_modulus_in_GPa": 58, "Young's_modulus_in_GPa": 148}, "notes_on_the_results": {"notes": ["Elastic constants in GPa (atoms relaxed under strains of about 1%, x along a and y in the plane of a and b): C₁₁ = 151, C₁₂ = 100, C₁₃ = 68.4, C₃₃ = 219, C₄₄ = 59.6, C₆₆ = 107.", "A polycrystal, by Hill's mean: bulk modulus 110 GPa, shear modulus 57.8 GPa, Young's modulus 148 GPa, Poisson's ratio 0.28.", "Held at the hybrid's lattice and not its own, and with its atoms relaxed, r²SCAN gives a bulk modulus of 115 GPa and a shear modulus of 55.0 GPa."]}, "run_times": {"this_calculation": ["r²SCAN relaxation in a fixed cell for the elastic constants, 5 runs (6 atoms, 300 k-points): from 6 s (3 steps) to 16 s (5 steps) on 4 vCPUs (AMD EPYC), summing to 49 s.", "r²SCAN0 relaxation in a fixed cell for the elastic constants, 4 runs (6 atoms, 54 k-points): from 11 s to 41 s (both of those: 3 steps) on 16 vCPUs, summing to 1.9 min.", "r²SCAN single point for the elastic constants, 8 runs (6 atoms): from 1 s (54 k-points) to 3 s (300 k-points) on 4 vCPUs (AMD EPYC), summing to 15 s.", "Together these used 35 vCPU-minutes."]}}